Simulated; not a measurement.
{"formula": "Rb2KWF6", "space_group": "Fm-3m", "property": "magnetic ground state among collinear orders", "method": {"name": "r²SCAN+U (U = 3 eV on W)", "program": "dft", "known_error": "On oxides and halides with a U in our tests, it told rightly whether a magnet has a net moment or is an antiferromagnet in 158 of 184, missed measured ordered moments by 0.3 μB on average, and gave an order to 10 of 11 that really have none. Its competing phases and elements may have used any of our builds. Put on one zero, their energies agreed within 0.13 meV per atom in nine of ten, but about one magnetic run in fifty ended in another state."}, "notes": ["The moments are spins alone, and a site's is that within a sphere whose radius is about 0.4 of its atom's shortest bond. That holds only a third to three quarters of a 4d or 5d ion's spin.", "The values with spin–orbit coupling rest on a further run, with no atom moved and the spins started along c. All the others leave it out.", "The gap in r²SCAN+U may be too narrow, but a U on Mo or W can also open a gap in a crystal that is really a metal.", "The magnetic orders were compared without spin–orbit coupling, which is strong on W, and can change which is lowest."], "caution": "Some of these results are doubtful; see the notes after them.", "values": {"magnetic_order": "ferromagnetic", "kind_of_order_is_decided_in_this_method": false, "net_moment_μB_per_formula_unit": 3.0, "magnetisation_T": 0.19, "site_moments_μB": {"W": 1.49, "F": 0.04}, "with_spin_orbit": {"sizes_of_spin_moments_μB": {"W": 1.47}, "net_spin_moment_μB_per_formula_unit": 2.96}, "without_it_on_the_same_k_points": {"sizes_of_spin_moments_μB": {"W": 1.49}, "net_spin_moment_μB_per_formula_unit": 3.0}, "list_of_orders": [{"order": "spins opposed in 2/3 of the W–W pairs at 6.43 Å", "energy_meV_per_magnetic_atom": -0.2}, {"order": "spins opposed in half of the W–W pairs at 6.43 Å", "energy_meV_per_magnetic_atom": -0.2}, {"order": "parallel spins", "energy_meV_per_magnetic_atom": 0}, {"order": "no moments", "energy_meV_per_magnetic_atom": 3898}]}, "structure": {"cell": {"a": 9.1}, "sites": [["Rb", "8c", 0.25, 0.25, 0.25], ["K", "4a", 0, 0, 0], ["W", "4b", 0.5, 0.5, 0.5], ["F", "24e", 0.2726, 0, 0]], "relaxed_in": "r²SCAN+U (U = 3 eV on W)", "starting_structure": "a calculated one from the Alexandria database"}, "ground_state": {"method": "r²SCAN+U", "program": "dft", "energy_above_hull_meV_per_atom": 10}, "notes_on_the_results": {"notes": ["By their coarse meshes of k-points, the list's energies can be several meV off.", "The lowest orders that were compared lie within 1 meV per magnetic atom of each other, so in this method the crystal would order only below about 10 K, if at all, unless other pairs of spins couple more strongly.", "The lowest calculated mixture of competing phases rests on the fitted energy of W, with which that metal's compounds are usually off by 0.1 eV for each of its atoms, and seldom by over 0.3. Alloys and other metal-rich compounds of W are left out in r²SCAN+U, and one of them might lower the mixture.", "The magnetic order is undecided, since the lowest states are too close to rank with confidence. One of them has opposed spins and no net moment, and the values are for another.", "No state is clearly lower than this one, of those found from four collinear starts. The list's distances and energies, per W, are from rougher runs with fewer k-points, on the structure relaxed from parallel spins. With the full k-points, and relaxed only where that promised a gain, the best other state lies 0.2 meV per W lower. That is so slight that parallel spins are shown by convention. The gap depends on the order: in r²SCAN+U and on the same k-points, another state, with opposed spins and no net moment, has a gap that is 0.13 eV wider. In the list, the state at +3898 is a metal."]}}